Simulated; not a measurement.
{"formula": "GdCuO2", "space_group": "R-3m", "property": "magnetocrystalline anisotropy and orbital moments", "method": {"name": "r²SCAN with spin–orbit coupling, in the projected form, by second variation, and then self-consistently", "program": "dft", "known_error": "On insulators of Gd and Eu in our tests, the results that passed our checks missed the measured anisotropy by up to 0.4 meV for each such atom. r²SCAN has no unique form for spins that can tilt. On 60 random magnets with small cells, in the DFT code but with older PAW data and coarser k-meshes, the spin–orbit part in its multicollinear form, which we trust less, differed from the projected form's by a median of 21%, and had the other sign for 6."}, "notes": ["These values belong to the calculated collinear order, which may well not be the real one, and another order would have others.", "A half-filled f shell has next to no orbital moment, so its own anisotropy is small. In our tests on gadolinium and on compounds of it and of europium, the results that passed our checks missed the measured anisotropy by up to 0.4 meV for each such atom in insulators, in r²SCAN, and by up to 1.8 in metals, in PBEsol.", "The anisotropy is for 0 K, and includes the dipolar energy. We haven't tested the orbital moments against measurements.", "The remaining notes are on the crystal's structure and ground state.", "r²SCAN binds monovalent Cu in oxides too weakly against divalent Cu and the metal, by about 0.1 eV for each Cu atom in our test against measurement. So it makes Cu₂O unstable against CuO and Cu, though the real one is stable.", "The gap in r²SCAN is typically 20 to 30% too narrow, by our tests.", "r²SCAN can choose the wrong magnetic order, or give one to a crystal that really has none."], "structure": {"cell": {"a": 3.612, "c": 16.998}, "sites": [["Gd", "3a", 0, 0, 0], ["Cu", "3b", 0, 0, 0.5], ["O", "6c", 0, 0, 0.3939]], "relaxed_in": "r²SCAN", "starting_structure": "a calculated one, made by putting other elements into a structure from the Materials Project or the Crystallography Open Database and relaxing it with the learned potential PET-OMat"}, "values": {"anisotropy_constant_MJ_per_m3": 0.37, "anisotropy_energy_meV_per_magnetic_atom": 0.15, "easy_axis": "[−0.03 −0.07 1]", "hard_axis": "[0.50 1 0]", "direction_is_clear_of_the_known_error": false, "orbital_moments_μB": {"spins along [−0.03 −0.07 1]": {"Gd": 0.02}, "spins along a": {"Gd": 0.017}}}, "ground_state": {"method": "r²SCAN", "program": "dft", "energy_above_hull_meV_per_atom": 22, "magnetic_order": "antiferromagnetic"}, "notes_on_the_results": {"notes": ["In the calculated order, spins are opposed in 2/3 of the Gd–Gd pairs at 3.61 Å. The real crystal's pattern can be another.", "Spin–orbit coupling is added to the collinear state by second variation, and then self-consistently. In r²SCAN the spin moments within atomic spheres are Gd ±6.85 μB. Without spin–orbit coupling, and on a rough k-mesh, the gap is about 2.9 eV. With the coupling, the narrowest in the self-consistent runs is 2.86 eV.", "The easiest direction comes out as [−0.03 −0.07 1]. Spins along a cost 0.148 meV per magnetic atom more, and along [0.50 1 0], the hardest, 0.446. The barrier between the first two is K = 0.371 MJ/m³. K is less than semilocal functionals can miss by for half-filled f shells, so which direction is easier isn't settled. The order has less symmetry than the crystal, and this is for the domain whose spins are reversed by the shortest step along [110] and kept by that along a.", "In meV per magnetic atom, the energy along a less that along [−0.03 −0.07 1] is made of +0.224 from spin–orbit coupling in second variation, −0.014 from making it self-consistent and −0.062 from the dipolar fields between the atoms (without a sample's shape). Half the change in each element's spin–orbit energy is Gd +0.105, Cu +0.062, O +0.018. That splits what two elements cause together equally between them, and would add up to the first part if second order were exact.", "Orbital moments are means over a site's atoms, projected on orthogonalised (Löwdin) atomic orbitals, in second variation, and positive where parallel to the atom's spin.", "The dipolar part is summed over the spin density of the run without spin–orbit coupling. It leaves out each atom's field on itself, taking an atom to be all the points that lie nearest to it. With touching spheres as the atoms, it would be −0.058 meV per magnetic atom, in place of −0.062.", "In its projected form, r²SCAN sees the spin density only along the direction that is being tested, so a tilt of the spins away from that direction has no exchange field.", "The finest k-mesh has 640 points, with a smearing of 0.05 eV. The directions are compared by their free energies at that smearing. The PAW data and the cutoff, of 594 eV, are the defaults of the DFT code."]}, "run_times": {"this_property": ["r²SCAN single point (8 atoms, 80 k-points, spin-polarised): 18 s on 8 vCPUs (Intel Xeon).", "NumPy and SciPy, dipolar sum over the spin density: 5 s on 8 vCPUs (Intel Xeon).", "r²SCAN single point with force-theorem magnetic anisotropy, continued from the converged state, 2 runs (8 atoms, 80 k-points, spin-polarised): 55 s and 2.4 min (640-point k-mesh for the non-self-consistent bands) on 8 vCPUs (Intel Xeon).", "r²SCAN+SOC single point, 4 runs (8 atoms, 640 k-points, non-collinear): 3.6 to 4.9 min each on 8 vCPUs (Intel Xeon), summing to 17 min.", "Together these used 2.7 vCPU-hours."]}}